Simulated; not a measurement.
{"formula": "Ru2CrGe", "space_group": "Fm-3m", "property": "band gap", "method": {"name": "HSE06, without phonons or spin–orbit coupling", "program": "dft", "known_error": "In our tests on 44 magnetic insulators of 3d metals, HSE06 missed the measured gap, mostly an edge of absorption, by 0.7 eV on average, and was usually too wide."}, "notes": ["Whether the gap is direct is judged in the zone of the magnetic cell, which is 4 times as large as the crystal's primitive cell and folds its bands.", "HSE06 can open a false gap in a magnetic chalcogenide, pnictide or intermetallic compound of V, Cr, Fe, Co or Ni that is really a metal, or make a real gap far too wide: in one of our tests three times the measured one.", "The remaining notes are on the crystal's structure and ground state.", "r²SCAN can choose the wrong magnetic order, or give one to a crystal that really has none."], "caution": "The crystal's structure or ground state is in some doubt; see the notes after the results.", "values": {"band_gap_eV": 0.35, "gap_type": "direct", "least_direct_gap_eV": 0.35}, "structure": {"cell": {"a": 5.964}, "sites": [["Ru", "8c", 0.25, 0.25, 0.25], ["Cr", "4a", 0, 0, 0], ["Ge", "4b", 0.5, 0.5, 0.5]], "relaxed_in": "r²SCAN", "starting_structure": "a calculated one from the Materials Project"}, "ground_state": {"method": "r²SCAN", "program": "dft", "energy_above_hull_meV_per_atom": 0, "band_gap_eV": 0.13, "magnetic_order": "antiferromagnetic"}, "notes_on_the_results": {"notes": ["The remaining notes are on the crystal's structure and ground state.", "Calculated moments can open a gap as narrow as this crystal's in one that is really a metal, as r²SCAN's do in TaSe₂, though a real gap may also be wider."]}, "run_times": {"this_property": ["HSE06 single point with band energies, 3 runs (16 atoms, 32 k-points, bands at 4 k-points, spin-polarised): 44 to 65 s each on 16 vCPUs (AMD EPYC), summing to 2.9 min.", "HSE06 single point (16 atoms, 32 k-points, spin-polarised): 94 s on 16 vCPUs (AMD EPYC).", "Together these used 71 vCPU-minutes."]}}